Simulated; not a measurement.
{"formula": "Ba4Sr5Ca3", "space_group": "P-1", "property": "relaxed structure and formation energy", "method": {"name": "r²SCAN", "program": "dft", "known_error": "On alloys and other crystals with few anions or none in our tests, it missed measured formation enthalpies by 0.05 eV per atom and volumes by 1.5% on average. Its competing phases and elements may have used any of our builds. Put on one zero, their energies agreed within 0.13 meV per atom in nine of ten, but about one magnetic run in fifty ended in another state."}, "notes": ["A learned potential took the relaxation's first steps, and DFT finished it. No distortion of lower symmetry was looked for, except any that an order of spins or orbitals brings, so the crystal may be unstable against one.", "The hull is built from a list of measured and predicted phases of these elements, in the same method. Most of those were relaxed by a learned potential and then loosely by DFT, which in a few left the potential's cell as it was.", "The states at the Fermi level are averaged over about 0.1 eV.", "A label such as Ba1 counts that element's sites, in the structure's order.", "The formation energy is relative to bcc Ba, fcc Sr (ferromagnetic in r²SCAN, unlike the real metal; the moments lower that metal by about 8 meV per Sr atom) and fcc Ca."], "caution": "Some of these results are doubtful; see the notes after them.", "values": {"formation_energy_eV_per_atom": -0.016, "energy_above_hull_meV_per_atom": 0, "cohesive_energy_eV_per_atom": 1.96, "band_gap_eV": 0.0, "states_at_fermi_level_per_eV_per_atom": 0.45, "unenhanced_sommerfeld_coefficient_mJ_per_K2_per_mol_of_atoms": 1.07, "density_g_per_cm3": 2.73, "volume_Å3_per_atom": 56.17, "magnetic_order": "ferromagnetic", "kind_of_order_is_decided_in_this_method": true, "net_moment_μB_per_formula_unit": 0.28, "dimensions_of_bonding": 3, "is_polar": false, "nearest_neighbours_Å": {"Ca–Ca": 4.2, "Ba–Ca": 4.22, "Ba–Sr": 4.23, "Sr–Ca": 4.23, "Sr–Sr": 4.25}, "neighbours": {"Ba1": "5 Sr at 4.23 to 4.40 Å, 3 Ca (1 at 4.24, 1 at 4.27 and 1 at 4.35 Å) and 4 Ba at 4.30 to 4.39 Å [anticuboctahedron]", "Ba2": "4 Ca at 4.22 to 4.42 Å, 4 Sr at 4.28 to 4.34 Å and 4 Ba at 4.30 to 4.39 Å [anticuboctahedron]", "Sr1": "2 Ba at 4.23 Å, 6 Sr (2 at 4.25, 2 at 4.28 and 2 at 4.32 Å) and 4 Ca (2 at 4.31 and 2 at 4.32 Å) [cuboctahedron]", "Sr2": "4 Ca (2 at 4.23, 1 at 4.30 and 1 at 4.33 Å), 5 Ba at 4.24 to 4.40 Å and 3 Sr (1 at 4.25, 1 at 4.26 and 1 at 4.27 Å) [anticuboctahedron]", "Sr3": "5 Sr at 4.26 to 4.36 Å, 4 Ca (2 at 4.28, 1 at 4.30 and 1 at 4.36 Å) and 3 Ba (1 at 4.28, 1 at 4.30 and 1 at 4.34 Å) [cuboctahedron]", "Ca1": "4 Ba (2 at 4.24 and 2 at 4.30 Å) and 8 Sr at 4.28 to 4.36 Å [cuboctahedron]", "Ca2": "1 Ca at 4.20 Å, 5 Ba at 4.22 to 4.42 Å and 6 Sr at 4.23 to 4.31 Å [anticuboctahedron]"}, "lowest_mixture_of_other_formulas": [{"formula": "Sr2Ca", "space_group": "P-3m1", "share_of_atoms": 0.548, "formation_energy_eV_per_atom": -0.01, "structure_is_from": "our own calculations"}, {"formula": "Ba13Sr2", "space_group": "P-1", "share_of_atoms": 0.385, "formation_energy_eV_per_atom": -0.022, "structure_is_from": "Alexandria"}, {"formula": "Ca", "share_of_atoms": 0.067}], "energy_above_that_mixture_meV_per_atom": -2}, "structure": {"cell": {"a": 7.456, "b": 8.641, "c": 10.736, "alpha": 78.73, "beta": 83.62, "gamma": 89.7}, "sites": [["Ba", "2i", 0.1068, 0.6708, 0.3294], ["Ba", "2i", 0.3867, 0.5916, 0.6653], ["Sr", "1a", 0, 0, 0], ["Sr", "2i", -0.1156, 0.8399, 0.6667], ["Sr", "2i", 0.4953, 0.248, -0.0007], ["Ca", "1c", 0, 0.5, 0], ["Ca", "2i", 0.6106, 0.9199, 0.3357]], "relaxed_in": "r²SCAN", "before_relaxation": {"source": "a calculated one from the Alexandria database", "space_group": "P-1", "cell": {"a": 7.294, "b": 8.586, "c": 11.129, "alpha": 78.9, "beta": 72.62, "gamma": 89.99}, "sites": [["Ba", "2i", 0.0037, 0.6726, 0.3288], ["Ba", "2i", 0.4943, 0.5907, 0.6686], ["Sr", "1a", 0, 0, 0], ["Sr", "2i", 0.0036, 0.8386, 0.6693], ["Sr", "2i", 0.4946, 0.2458, 0.0014], ["Ca", "1c", 0, 0.5, 0], ["Ca", "2i", 0.4972, 0.9202, 0.3337]]}}, "notes_on_the_results": {"notes": ["The crystal's relaxation moved far from the starting structure.", "Another structure of this formula, one from Alexandria in space group P-1 too but with its atoms arranged differently, lies 33 meV per atom above the crystal.", "DFT often gives a metal weak moments that the real one lacks, so this one's may not be real.", "In its magnetic order, a distortion shifts atoms by up to 0.03 Å, which is averaged out in the structure that is given."]}, "run_times": {"relaxation_and_ground_state": ["The learned potential PET-MAD, first guess at the structure, which DFT may not use (12 atoms): 13 s on 4 vCPUs (AMD EPYC).", "r²SCAN single point (12 atoms, 18 k-points, spin-polarised): 1.7 min on 4 vCPUs (AMD EPYC).", "r²SCAN single point, 10 runs (light settings): from 8 s (12 atoms, 48 k-points) to 91 s (24 atoms, 24 k-points, spin-polarised) on 16 vCPUs (AMD EPYC), summing to 7.1 min.", "r²SCAN relaxation, 10 runs: from 28 s (12 atoms, 60 k-points, 5 steps) to 7.2 min (12 atoms, 72 k-points, spin-polarised, 15 steps) on 16 vCPUs (AMD EPYC), summing to 33 min.", "r²SCAN single point with band energies, 4 runs (12 atoms, 144 k-points, spin-polarised): from 4.3 min (bands at 45 k-points) to 5.2 min (bands at 15 k-points) on 16 vCPUs (AMD EPYC), summing to 19 min.", "Together these used 16 vCPU-hours."]}}